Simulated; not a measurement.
{"formula": "La3MgAlS7", "space_group": "P6_3", "property": "point defect", "of": {"defect": "Al vacancy"}, "method": {"name": "r²SCAN supercell at one k-point, searched from several starting structures in PBEsol, corrected for its size, and set against HSE06's band edges", "program": "VASP 6.6.1, with our DFT code for the band edges and the permittivity, and pydefect 0.10.1 for the correction"}, "notes": ["Charges from +3 to −3 were calculated, in a supercell of 48 atoms whose images lie 10.3 Å apart. There, at one mean-value k-point, away from Γ, VASP relaxed 41 defect structures with PBEsol, and then, with r²SCAN, the best at each charge that the defect held. A relaxation stops, often at its first step in the second functional, once it is predicted to gain under 4 meV more in the first or 8 meV in the second, and that gain is counted. One that runs out of steps may have up to 50 meV left. The size correction (after Kumagai and Oba) uses a static permittivity of 15.4 to 20.0 by axis.", "At a charge of −1 or above, the vacancy's holes can bond the anions around it in many ways. So further starting structures brought those anions together, or moved one towards the empty site. The most promising new structures, if any, were also relaxed in r²SCAN, and count where it finds them clearly lower. A still lower one isn't ruled out. Much of the conduction-band bottom lies on La, whose 4f levels r²SCAN misplaces, so the defect's levels are less sure than usual.", "The remaining notes are on the crystal's structure and ground state.", "The gap in r²SCAN is typically 20 to 30% too narrow, by our tests."], "caution": "Some of these results are doubtful; see the notes after them.", "values": {"host_band_gap_eV": 3.37, "stable_charges": [3, 2, 1, -1, -3], "further_charges_may_be_stable": true, "transition_levels": [{"charges": "+3/+2", "above_valence_band_eV": 0.92, "below_conduction_band_eV": 2.45}, {"charges": "+2/+1", "above_valence_band_eV": 0.95, "below_conduction_band_eV": 2.42}, {"charges": "+1/-1", "above_valence_band_eV": 1.28, "below_conduction_band_eV": 2.09}, {"charges": "-1/-3", "above_valence_band_eV": 1.61, "below_conduction_band_eV": 1.76}], "formation_energy_with_fermi_level_at_valence_band_top_eV": {"+3": -0.39, "+2": 0.53, "+1": 1.48, "0": 3.07, "-1": 4.05, "-2": 5.9, "-3": 7.26}, "formation_energy_with_fermi_level_in_mid_gap_eV": 2.21, "growth_for_these_energies": {"favours_the_defect": "most", "chemical_potentials_from_elements_at_0_K_eV": {"Al": -3.16}, "in_equilibrium_with": ["solid MgS from the Materials Project", "solid LaS₂ from the Materials Project"]}, "opposite_growth": {"chemical_potentials_from_elements_at_0_K_eV": {"Al": 0.0}, "in_equilibrium_with": ["elemental Al"], "adds_to_formation_energy_eV": 3.16}, "unpaired_electrons": {"+3": 0, "+2": 1, "+1": 0, "-1": 0, "-3": 0}, "capture_of_a_carrier": {"charge_before": 1, "captures": "electron", "zero_phonon_line_eV": 1.79, "relaxation_energy_eV": 1.43, "mean_phonon_energy_meV": 19, "huang_rhys_factor": 76.2, "classical_barrier_to_nonradiative_capture_eV": 0.02, "emission_peak_if_radiative_eV": null, "emission_width_at_300_K_eV": null}}, "structure": {"cell": {"a": 10.251, "c": 6.116}, "sites": [["La", "6c", 0.1396, 0.376, 0], ["Mg", "2a", 0, 0, 0.2909], ["Al", "2b", "1/3", "2/3", 0.4201], ["S", "2b", "1/3", "2/3", 0.7834], ["S", "6c", 0.0886, 0.234, 0.5473], ["S", "6c", 0.1031, 0.5833, 0.2743]], "relaxed_in": "r²SCAN", "starting_structure": "a calculated one from the Materials Project"}, "ground_state": {"method": "r²SCAN", "program": "our DFT code", "energy_above_hull_meV_per_atom": 0, "magnetic_order": "none"}, "notes_on_the_results": {"notes": ["Aligned by the mean electrostatic potential, HSE06's valence-band top lies 0.37 eV below r²SCAN's, and its conduction-band bottom 0.20 eV above r²SCAN's, whose gap is 2.80 eV with the supercell's settings. Unless it is said below, a deep level stays put while those edges move, so its depth changes by that edge's shift.", "The level (+1/−1) takes more than one electron at once (negative U), and there the charge 0 lies 0.30 eV higher. The level (−1/−3) takes more than one electron at once (negative U), and there the charge −2 lies 0.25 eV higher.", "At a charge of −3, its 4 nearest S (at first 2.22 to 2.25 Å away) move about 0.15 Å outwards. At a charge of −1, its 4 nearest S (at first 2.22 to 2.25 Å away) move by up to 0.3 Å outwards and 0.6 Å inwards, and two S have formed a bond of 2.08 Å. At a charge of +1, one S atom nearby moves 2.0 Å, into the empty site, and then has 2 S at 2.08 Å. At a charge of +2, with one unpaired electron and 72% of the atoms' spin on two S, one S atom nearby moves 2.2 Å, into the empty site, and then has 2 S at 2.07 Å. At a charge of +3, one S atom nearby moves 2.2 Å, into the empty site, and then has 3 S at 2.05 to 2.08 Å.", "At a charge of +1 the defect can capture an electron from the conduction-band bottom, which frees 1.79 eV. The atoms then move, by 11.3 amu^½ Å in mass-weighted distance, and give 1.43 eV to phonons, so the emission peaks at 0.36 eV. Of that relaxation, 0.18 eV is the correction for the cell's size, mostly for the ions' polarisation beyond it. The motion and its forces are only those within the cell. By the forces that set off that motion, the phonons' mean energy is 19 meV, and so the Huang–Rhys factor is 76. That makes the band 0.39 eV wide at half its height in the cold, and 0.65 eV at 300 K. The two states' parabolas cross 0.02 eV up, which is the classical barrier to capture without light. Any error in HSE06's gap passes into these energies. This capture is at the level (+1/0), 1.58 eV above the valence-band top and 1.79 eV below the conduction-band bottom. That isn't among the levels above, since the state at a charge of 0 misses being stable by 0.30 eV where it comes nearest. In that state, with one unpaired electron and 66% of the atoms' spin on one S, one S atom nearby moves 1.0 Å towards the site, and then has 1 S at 2.08 Å, while one other S atom moves 0.6 Å towards the site. Stiff modes rule the phonons' mean energy, so the Huang–Rhys factor is a lower bound. By these energies so much of what the capture frees goes to phonons that it would hardly give light, so its peak and width are only for information. In our tests in GaN, this method's emission peaks were 0.15 to 0.9 eV too low.", "With the Fermi level at the conduction-band bottom, Mg on Al's site and a distant vacancy of Mg together cost 1.9 eV less, so there this vacancy may turn into such a pair.", "With the Fermi level less than 0.13 eV above the valence-band top, or less than 0.95 eV below the conduction-band bottom, its energy is below zero, so it would form until it had pushed the Fermi level back.", "The size correction reaches 1.5 eV, so the energy at a charge of −3 is less sure. The charge +2 is stable by only 0.01 eV, which is within this method's error, so it may not be stable at all. At a charge of +3 it has in effect become S on Al's site beside a vacancy of S. No barrier to that change was calculated, so a plain vacancy may persist, with other levels. Only the nearest neighbours are listed, so longer bonds may be left out. HSE06 often makes so wide a gap too narrow, by a few tenths of an eV or, in the widest, by over 2 eV, so levels may lie further from one edge or both than is given, and one just inside the true gap may be missed. The edges' error also passes into the formation energies of charged states, and of those with a shallow or localised carrier."], "on_the_method": {"known_error": "This sort of defect wasn't checked systematically, but donors' levels deeper than 0.1 eV were 0.4 eV from measured ones on average, and anion vacancies' 0.6 eV; formation energies were 0.5 eV off for Schottky and Frenkel pairs, nearly all in halides, and a like calculation of neutral oxygen vacancies was 0.8 eV off."}}, "run_times": {"this_property": ["Our DFT code, r²SCAN single point (24 atoms, 36 k-points): 25 s on 4 vCPUs (Intel Xeon).", "Our DFT code, HSE06 single point with band energies (24 atoms, 36 k-points, bands at 1 k-point): 2.5 min on 32 vCPUs (Intel Xeon).", "Our DFT code, r²SCAN single point with band energies (24 atoms, 45 k-points, bands at 4 k-points): 27 s on 4 vCPUs (Intel Xeon).", "Our DFT code, r²SCAN DFPT Γ-point phonons, permittivity and Born charges with their ground state (24 atoms, 36 k-points, further k-points of its own for the field's response): 2.2 min on 16 vCPUs (AMD EPYC).", "pydefect, finite-size charge corrections, 44 runs: 2 to 4 s each on 4 vCPUs, summing to 99 s.", "Its runs, timed or not, include those on the perfect crystal, and any on an element, but not those behind its hull of competing phases."]}}